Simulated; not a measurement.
{"formula": "WMo3Te2Se6", "space_group": "P-6m2", "property": "phonon spectrum", "method": {"name": "harmonic phonons by finite displacements in r²SCAN+rVV10", "program": "The DFT code for the forces and phonopy 4.13 for the interpolation, with our own scripts for the force constants and sums", "known_error": "In our tests of r²SCAN on insulators without moments, the highest optical frequency at Γ, without any longitudinal shift, was typically 1.3% from the measured one (91 crystals) and the entropy at 298 K 1.2% (62), with nine in ten within about 6 and 4%, but one soft polar mode was 30% too low."}, "notes": ["The force constants are from frozen waves at 4 distinct wavevectors, on a superlattice that is at least 6 Å across.", "The LO–TO splitting is from Born charges and ε∞ found by perturbation theory with r²SCAN.", "The sums over the modes are given whether or not the crystal survives to each temperature, and leave out anharmonicity and thermal expansion.", "An instability between the calculated wavevectors could be missed, as could a weak one to a uniform strain.", "The Debye temperature is that of a Debye spectrum with the same mean frequency, and can lie far from the usual one, which rests on the sound waves.", "The dispersion's lines are in the reciprocal axes of the conventional cell, and run from Γ up to the wave that doubles the primitive cell. A point with * is interpolated, which is least sure for the lowest branches, and can make a real mode imaginary. At ζ = 0 the longitudinal modes have their shift for that direction. On a superlattice under 10 Å across, a low mode with * can be off by half or more, as one was in our test of HfVGe.", "The values leave out spin–orbit coupling.", "The remaining notes are on the crystal's structure and ground state.", "Without spin–orbit coupling, a narrow gap in r²SCAN+rVV10 of a compound of Sb, Te, Hg or Tl can be too wide as well as too narrow."], "caution": "Some of these results are doubtful; see the notes after them.", "structure": {"cell": {"a": 3.358, "c": 26.789}, "sites": [["W", "1a", 0, 0, 0], ["Mo", "1b", 0, 0, 0.5], ["Mo", "2h", "1/3", "2/3", 0.2431], ["Te", "2h", "1/3", "2/3", 0.4303], ["Se", "2g", 0, 0, 0.1819], ["Se", "2g", 0, 0, 0.3043], ["Se", "2h", "1/3", "2/3", 0.0614]], "relaxed_in": "r²SCAN+rVV10", "starting_structure": "a calculated one from the Alexandria database"}, "values": {"has_imaginary_modes": null, "highest_frequency_cm-1": 349, "optical_frequencies_at_gamma_cm-1": [15, 15, 18, 18, 24, 24, 26, 30, 40, 120, 120, 166, 166, 166, 166, 173, 173, 177, 242, 242, 243, 243, 244, 244, 251, 281, 281, 281, 281, 296, 303, 348, 349], "frequencies_at_zone_boundary_cm-1": {"A": [9, 9, 9, 9, 15, 15, 22, 22, 23, 23, 37, 38, 120, 120, 166, 166, 166, 166, 173, 173, 177, 242, 242, 243, 243, 244, 244, 251, 281, 281, 281, 281, 297, 304, 349, 349], "M": [89, 96, 98, 107, 107, 118, 124, 129, 131, 133, 140, 161, 162, 165, 180, 180, 183, 189, 199, 200, 208, 215, 216, 224, 235, 244, 251, 254, 261, 273, 274, 274, 286, 286, 288, 288], "L": [89, 96, 98, 107, 107, 118, 124, 129, 132, 132, 140, 161, 162, 165, 180, 180, 183, 189, 199, 200, 208, 215, 216, 224, 235, 244, 251, 254, 261, 273, 274, 274, 286, 286, 288, 288]}, "dispersion_cm-1": {"(ζ, 0, 0)": {"ζ = 0": [0, 0, 0, 15, 15, 18, 18, 24, 24, 26, 30, 40, 120, 120, 166, 166, 166, 166, 173, 173, 177, 242, 243, 243, 244, 244, 245, 251, 281, 281, 281, 283, 296, 303, 348, 349], "ζ = 1/4*": [63, 67, 73, 75, 75, 79, 80, 81, 95, 98, 117, 117, 130, 154, 166, 173, 173, 181, 190, 190, 197, 223, 223, 224, 239, 243, 258, 263, 277, 278, 278, 283, 290, 290, 320, 320], "ζ = 1/2": [89, 96, 98, 107, 107, 118, 124, 129, 131, 133, 140, 161, 162, 165, 180, 180, 183, 189, 199, 200, 208, 215, 216, 224, 235, 244, 251, 254, 261, 273, 274, 274, 286, 286, 288, 288]}, "(ζ, ζ, 0)": {"ζ = 0": [0, 0, 0, 15, 15, 18, 18, 24, 24, 26, 30, 40, 120, 120, 166, 166, 166, 166, 173, 173, 177, 242, 243, 243, 244, 244, 245, 251, 281, 281, 281, 283, 296, 303, 348, 349], "ζ = 1/3*": [89, 123, 126, 127, 131, 134, 137, 137, 153, 155, 155, 158, 158, 163, 167, 192, 192, 194, 194, 197, 198, 201, 203, 207, 237, 244, 244, 256, 262, 269, 269, 271, 280, 280, 287, 287], "ζ = 1/2": [89, 96, 98, 107, 107, 118, 124, 129, 131, 133, 140, 161, 162, 165, 180, 180, 183, 189, 199, 200, 208, 215, 216, 224, 235, 244, 251, 254, 261, 273, 274, 274, 286, 286, 288, 288]}, "(0, 0, ζ)": {"ζ = 0": [0, 0, 0, 15, 15, 18, 18, 24, 24, 26, 30, 40, 120, 120, 166, 166, 166, 166, 173, 173, 177, 242, 242, 243, 243, 244, 244, 251, 281, 281, 281, 281, 297, 304, 349, 349], "ζ = 1/4*": [5, 5, 8, 13, 13, 20, 20, 22, 24, 24, 34, 40, 120, 120, 166, 166, 166, 166, 173, 173, 177, 242, 242, 243, 243, 244, 244, 251, 281, 281, 281, 281, 297, 304, 349, 349], "ζ = 1/2": [9, 9, 9, 9, 15, 15, 22, 22, 23, 23, 37, 38, 120, 120, 166, 166, 166, 166, 173, 173, 177, 242, 242, 243, 243, 244, 244, 251, 281, 281, 281, 281, 297, 304, 349, 349]}}, "density_of_states": {"bin_width_cm-1": 20, "percent_of_modes": [0, 1, 2, 4, 7, 8, 9, 5, 9, 11, 7, 5, 8, 10, 10, 1, 1, 0]}, "mean_frequency_cm-1": 188, "mean_frequency_by_element_cm-1": {"W": 161, "Mo": 222, "Te": 145, "Se": 189}, "debye_temperature_of_the_mean_frequency_K": 360, "widest_gap_cm-1": 0, "zero_point_energy_meV_per_atom": 34.9, "vibrational_free_energy_meV_per_atom": {"50 K": 35, "100 K": 31, "200 K": 15, "298 K": -12, "600 K": -138, "1000 K": -363}, "vibrational_entropy_J_per_K_mol_atoms": {"50 K": 2.7, "100 K": 9.5, "200 K": 22.0, "298 K": 30.9, "600 K": 47.6, "1000 K": 60.2}, "isochoric_heat_capacity_J_per_K_mol_atoms": {"50 K": 5.7, "100 K": 14.2, "200 K": 21.1, "298 K": 23.1, "600 K": 24.5, "1000 K": 24.8}, "isochoric_specific_heat_at_298_K_J_per_g_K": 0.231, "mean_on_site_force_constant_N_per_m": {"W": 348, "Mo": 320, "Te": 182, "Se": 186}, "rms_displacement_along_one_axis_at_298_K_Å": null, "rms_displacement_along_one_axis_at_0_K_Å": null, "rms_displacement_by_axis_at_298_K_Å": null}, "ground_state": {"method": "r²SCAN+rVV10", "program": "dft", "energy_above_hull_meV_per_atom": 24, "magnetic_order": "none"}, "notes_on_the_results": {"notes": ["The optical frequencies at Γ are without the shift of the longitudinal modes, which takes none above the highest.", "The zone's boundary is listed only where a wave doubles the cell. The softest mode there has 42% of its kinetic energy on Te, 32% on Mo and 26% on Se, and moves the atoms mostly perpendicular to c.", "The spectrum has no gap wider than 6 cm⁻¹.", "A mode at Γ or on the zone's boundary is too soft, beside the calculation's noise, to be sure of its frequency or that it's real, so the displacements are unsettled and may be far off, and the sums at 50 to 200 K are less sure than the rest.", "The remaining notes are on the crystal's structure and ground state.", "The crystal's relaxation began in space group P3m1 with 12 atoms in the primitive cell, and ended within 0.03 Å of the higher symmetry of space group P-6m2.", "Learned potentials relaxed some other structures of this formula and put them higher, and DFT didn't calculate them, so one may still be lower."]}, "run_times": {"this_property": ["r²SCAN+rVV10 single point (12 atoms, 288 k-points): 60 s on 4 vCPUs (Intel Xeon).", "r²SCAN+rVV10 single point, 44 runs: from 24 s (12 atoms, 288 k-points) to 85 s (24 atoms, 144 k-points) on 16 vCPUs, summing to 39 min.", "r²SCAN DFPT permittivity and Born charges with their ground state (12 atoms, 242 k-points, further k-points of its own for the field's response): 53 s on 16 vCPUs (AMD EPYC).", "phonopy, phonon spectrum and thermal properties from given force constants (12 atoms): 3 s on 4 vCPUs (AMD EPYC).", "phonopy, phonon density of states from given force constants (12 atoms): 2 s on 4 vCPUs (AMD EPYC).", "phonopy, phonon dispersion from given force constants (12 atoms): 2 s on 4 vCPUs (AMD EPYC).", "Together these used 11 vCPU-hours."]}}